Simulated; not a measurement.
{"formula": "C12H16Fe2N4O2S2", "space_group": "Cc", "property": "orbital make-up of the electronic states", "method": {"name": "r²SCAN+rVV10, with Löwdin's projections of the states", "program": "our DFT code", "known_error": "In our tests on 61 crystals, our DFT code and VASP agreed within 0.05 eV on a centre and 1 point on a share nine times in ten, but another choice of orbitals often changes a share by 10 to 60% of itself, and typically moves a centre by 0.1 eV, or by 0.3 for an early metal's d and 0.7 for a metal's p."}, "notes": ["Our DFT code projects the states on free atoms' orbitals, made orthogonal by Löwdin's method, and our own script averages over energy, so counts and shares are approximate.", "A shell's centre is the mean energy of the middle 80% of its filled states, over all its element's atoms, and its marks are the means around their 10% and 90% points. Its count includes its share of the bonds, so a formally empty shell has one too.", "What a shell has below the lowest energy that is counted, as in the 2s bands of N, O and F, is left out, so its count can be short.", "Energies are from the valence-band top, and states are counted down to −12 eV. A shell may have gaps between its marks, so its centre is a mean and needn't be a level. Weight in a distant band can pull a mark far out, and the centre too.", "The shares of the highest filled and the lowest empty state are means over any states that are degenerate with them. Those within 0.3 eV can differ, since a flatter band nearby can outweigh that state.", "The rest of the states lies in shells that aren't named, such as most elements' outer s, or in no orbital, as between the atoms. Most metals' empty p shells aren't projected on, so their neighbours' counts and shares take in part of that weight.", "The remaining notes are on the crystal's structure and ground state.", "In a crystal of molecules, the gap in r²SCAN+rVV10 was typically 35 to 45% narrower than by G₀W₀ in our tests."], "caution": "The crystal's structure or ground state is in some doubt; see the notes after the results.", "values": {"filled_shells": {"N 2p": {"electrons_per_atom": 3.2, "centre_eV": -5.12, "lower_mark_eV": -8.6, "upper_mark_eV": -1.4}, "H 1s": {"electrons_per_atom": 0.6, "centre_eV": -6.42, "lower_mark_eV": -9.5, "upper_mark_eV": -3.3}, "Fe 3d": {"electrons_per_atom": 6.9, "centre_eV": -1.56, "lower_mark_eV": -5.5, "upper_mark_eV": -0.1}, "C 2p": {"electrons_per_atom": 2.7, "centre_eV": -5.91, "lower_mark_eV": -8.5, "upper_mark_eV": -3.3}, "O 2p": {"electrons_per_atom": 4.5, "centre_eV": -6.41, "lower_mark_eV": -9.3, "upper_mark_eV": -3.1}, "S 3p": {"electrons_per_atom": 4.2, "centre_eV": -3.02, "lower_mark_eV": -6.4, "upper_mark_eV": -1.2}}, "shares_within_0.3_eV_of_the_valence_band_top_percent": {"Fe 3d": 64, "N 2p": 12, "C 2p": 9, "O 2p": 3, "H 1s": 2, "S 3p": 1, "the rest": 9}, "shares_within_0.3_eV_of_the_conduction_band_bottom_percent": {"Fe 3d": 52, "C 2p": 14, "S 3p": 12, "N 2p": 3, "O 2p": 3, "H 1s": 1, "the rest": 15}, "shares_of_the_highest_filled_state_percent": {"Fe 3d": 57, "C 2p": 14, "N 2p": 9, "O 2p": 4, "H 1s": 2, "S 3p": 1, "the rest": 14}, "shares_of_the_lowest_empty_state_percent": {"Fe 3d": 51, "C 2p": 14, "S 3p": 13, "N 2p": 3, "O 2p": 2, "H 1s": 1, "the rest": 16}}, "structure": {"cell": {"a": 8.296, "b": 14.388, "c": 13.998, "beta": 100.14}, "sites": [["N", "4a", 0, 0.0132, 0], ["N", "4a", 0.0461, 0.3825, 0.3044], ["N", "4a", 0.2928, 0.4055, 0.7903], ["N", "4a", 0.3581, 0.1561, 0.9863], ["H", "4a", 0.0054, 0.288, 0.6697], ["H", "4a", 0.0788, 0.4138, 0.5092], ["H", "4a", 0.062, 0.0806, 0.6121], ["H", "4a", 0.1745, 0.0899, 0.5154], ["H", "4a", 0.1636, 0.2066, 0.2159], ["H", "4a", 0.3377, 0.5199, 0.7113], ["H", "4a", 0.2972, 0.1306, 0.7618], ["H", "4a", 0.3465, 0.2949, 0.144], ["H", "4a", 0.2891, 0.1122, 0.1944], ["H", "4a", 0.3705, 0.0159, 0.7899], ["H", "4a", 0.4497, 0.0634, 0.0947], ["H", "4a", 0.4016, 0.0708, 0.6799], ["H", "4a", 0.402, 0.0162, 0.9756], ["H", "4a", 0.4107, 0.412, 0.6732], ["H", "4a", 0.469, 0.3709, -0.0013], ["H", "4a", 0.5129, 0.4671, 0.7813], ["Fe", "4a", 0.0997, 0.2941, 0.9105], ["Fe", "4a", 0.3574, 0.3077, 0.4172], ["C", "4a", 0.0541, 0.0761, 0.5334], ["C", "4a", 0.1157, 0.359, 0.0157], ["C", "4a", 0.1671, 0.3536, 0.3505], ["C", "4a", 0.216, 0.3636, 0.8383], ["C", "4a", 0.2587, 0.2127, 0.9594], ["C", "4a", 0.3072, 0.2753, 0.5276], ["C", "4a", 0.2883, 0.1794, 0.2308], ["C", "4a", 0.3939, 0.4536, 0.7359], ["C", "4a", 0.3957, 0.0817, 0.7563], ["C", "4a", 0.4081, 0.2472, 0.1988], ["C", "4a", 0.4435, 0.4167, 0.467], ["C", "4a", 0.4519, 0.0766, 0.0182], ["O", "4a", 0.1252, 0.4022, 0.0868], ["O", "4a", 0.2765, 0.2538, 0.6025], ["S", "4a", 0.0119, 0.1836, 0.8005], ["S", "4a", 0.3368, 0.1601, 0.3624]], "relaxed_in": "r²SCAN+rVV10", "starting_structure": "a measured one from the Crystallography Open Database"}, "ground_state": {"method": "r²SCAN+rVV10", "program": "our DFT code", "energy_above_hull_meV_per_atom": 294, "magnetic_order": "none"}, "notes_on_the_results": {"notes": ["The remaining notes are on the crystal's structure and ground state.", "The crystal's relaxation moved far from the starting structure.", "Its volume ends 8% smaller than in the measured structure from which it began. The calculation leaves out thermal and zero-point expansion."]}, "run_times": {"this_property": ["Our DFT code, r²SCAN+rVV10 single point with density of states (76 atoms, 48 k-points, 256-point k-mesh for the density of states): 9.3 min on 16 vCPUs (Intel Xeon)."]}}